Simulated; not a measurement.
{"formula": "MoO2", "space_group": "P2_1/c", "property": "relaxed structure and ground state", "method": {"name": "BLYP", "program": "dft", "in_general": "The crystal is relaxed with density functional theory in a plane-wave PAW code, using BLYP, a GGA functional, with spin. DFT starts from a learned potential's guess (PET-MAD or PET-OMat) where that lies near the starting structure, and from the starting structure too where the guess goes far. A few collinear magnetic orders are tried wherever a moment survives, and the relaxation keeps the starting symmetry unless such an order lowers it. All this is at 0 K, for perfectly ordered crystals, without zero-point energy, spin–orbit coupling, a Hubbard U or long-range dispersion forces."}, "structure": {"cell": {"a": 5.64, "b": 4.935, "c": 5.725, "beta": 119.96}, "sites": [["Mo", "4e", 0.2306, 0.007, 0.215], ["O", "4e", 0.11, 0.7192, 0.379], ["O", "4e", 0.3923, 0.1988, 0.5918]], "relaxed_in": "BLYP", "starting_structure": "a calculated one from the Materials Project", "before_relaxation": {"space_group": "P2_1/c", "cell": {"a": 5.541, "b": 4.869, "c": 5.641, "beta": 120.18}, "sites": [["Mo", "4e", 0.2299, 0.0078, 0.2132], ["O", "4e", 0.1118, 0.719, 0.3777], ["O", "4e", 0.3906, 0.1979, 0.5917]]}}, "values": {"volume_Å3_per_atom": 11.51, "density_g_per_cm3": 6.16, "formation_energy_eV_per_atom": -2.068, "band_gap_eV": 0.0, "magnetic_order": "none"}, "notes_on_the_results": {"notes": ["Relaxed MoO₂: space group P2_1/c, 12 atoms in the primitive cell, 11.51 Å³ per atom, 6.16 g/cm³", "Neighbours: Mo has 6 O at 2.00 to 2.10 Å and 1 Mo at 2.54 Å [MoO₆ octahedron, angles 83 to 102°]. O1 has 3 Mo (1 at 2.00, 1 at 2.01 and 1 at 2.03 Å). O2 has 3 Mo (1 at 2.02 and 2 at 2.10 Å).", "Formation energy: −2.068 eV per atom, from bcc Mo (space group Im-3m) and O₂ molecules.", "Magnetism: no moments. No lower state came from starting with parallel or opposed spins.", "Band gap (BLYP): none, so it is a metal. Its electrons could fill whole bands, but these overlap the next by at least 0.96 eV. The density of states at the Fermi level, averaged over about 0.1 eV, is 0.20 per eV per atom."]}, "run_times": {"this_calculation": ["BLYP single point, 9 runs (12 atoms): from 5 s (120 k-points, light settings) to 22 s (64 k-points, spin-polarised) on 4 vCPUs, summing to 1.8 min.", "BLYP single point, 3 runs: from 6 s (24 atoms, 75 k-points, spin-polarised, light settings) to 14 s (12 atoms, 672 k-points) on 16 vCPUs, summing to 32 s.", "BLYP relaxation (12 atoms, 288 k-points, 11 steps): 9 s on 16 vCPUs (AMD EPYC).", "BLYP single point with band energies (12 atoms, 320 k-points, bands at 462 k-points): 7 s on 16 vCPUs (AMD EPYC).", "Together these used 20 vCPU-minutes."]}}